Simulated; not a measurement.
{"formula": "AlN", "crystal": "AlN", "space_group": "P6_3mc", "property": "how much a point defect lowers the lattice thermal conductivity", "of": {"defect": "S on N's site", "site": "2b (0.3333, 0.6667, 0.3833)", "charge": 1, "unpaired_electrons": 0, "guest's_distance_from_that_site_in_r²SCAN_Å": 0.06, "masses_amu": {"S": 32.1, "N": 14.0}, "1e20_per_cm3_as_percent_of_the_atoms": 0.1}, "series": ["Defects on N's site in AlN, at a charge of +1, as scatterers of heat", "S on N's site in AlN, at each charge, as a scatterer of heat", "S on N's site in different crystals, at a charge of +1, as a scatterer of heat"], "method": {"programs": "VASP 6.6.1 for the forces, phono3py 4.13 for three-phonon scattering and the Boltzmann equation, FourPhonon 1.3 for four-phonon scattering, and our own scripts for the sum over the three lowest branches, isotope scattering (by Tamura's formula), relaxations, force constants and T-matrix", "steps": ["The defect's spin and starting structure were taken from a separate search of ours in VASP, among several structures.", "It was relaxed in r²SCAN in supercells of 72 and 192 sites, and from r²SCAN's structure in HSE06 and in PBEsol in 72, each at that method's own lattice constants, in a uniform background charge. Since one k-point can distort a defect in the small supercell, r²SCAN relaxed it there with 3 symmetric ones, and the force that one alone then leaves was taken out of the other two methods' relaxations. Its distances and stretching constants are given for the large supercell in r²SCAN, and for the small one in the other two.", "In each of those, force constants were calculated for the guest and its first neighbours, and for any far-moved or spin-bearing atoms and their neighbours, by moves of ±0.02 Å, with symmetry used for equivalent atoms. In r²SCAN's small supercell that was done for the nearest 18 atoms, out to about the second neighbours, and every method takes the outer ones' part from there. HSE06 and PBEsol take the change from the small supercell to the large one from r²SCAN. Further out, to about 9 Å, the change in the force constants comes from the defect's strain and the pure crystal's third-order constants.", "Each phonon's rate of scattering is the T-matrix's, which holds to all orders for one defect in an endless crystal (after Mingo and others, 2010). It's averaged over the defect's orientations, multiplied by the concentration, and added to the phonon's other rates. A rate that is given for a frequency is a weighted mean over the phonons within about 12% of it, each scaled to it as the fourth power (or within about 20% and as the square, for the pure crystal's). So near a sharp resonance it can be far from the rate at that very frequency. Mass and bonds interfere, so their separate parts don't add up to the whole. A resonance here is a frequency at which one scattering channel's phase shift rises through an odd multiple of π/2, where that channel scatters as strongly as it can. It may be sharp or very broad, and is counted only if the shift goes on by at least 0.1π before it falls back. The shifts are found with the crystal's spectrum smoothed over about 0.2% of its highest frequency, so a resonance that needs a sharper feature of that spectrum, such as a flat band's edge, isn't counted. In 200 tests on coarser grids of frequencies and wavevectors, 96% gave the same result within 3%. In the others the lowest resonance moved by up to 60%, or was found on only one grid.", "The pure crystal was relaxed in each method, at 0 K and with no thermal expansion. HSE06's was relaxed in r²SCAN with the hybrid's change in the forces and stress added, as found in a supercell of 72 atoms.", "Its harmonic force constants come from moving each atom by ±0.02 Å, in r²SCAN in a supercell of 192 atoms. HSE06's and PBEsol's are those, plus the method's own difference from r²SCAN in 72 atoms. Each supercell has one k-point, away from Γ, and a cutoff of 420 eV. The dipoles' long-range part has VASP's Born charges in PBEsol, and the electronic permittivity in r²SCAN from our DFT code. It's multiplied by 1.01 in HSE06 and 0.92 in PBEsol, as fitted to their distant force constants.", "Its third- and fourth-order constants were fitted to the forces in small, randomly shaken supercells, in r²SCAN and in PBEsol. HSE06 has no fit of its own. It takes r²SCAN's, with the third order multiplied by 0.99, the ratio of the two methods' cubic forces in one shaken supercell.", "The conductivity is the lattice's alone, with three-phonon, four-phonon and natural isotope scattering, and is a mean over directions unless one is named. Relaxation times were summed over a mesh of 10,625 wavevectors, except in the three lowest branches, which our own script summed over 6,000 distinct ones that crowd towards Γ. There the three- and four-phonon rates are interpolated, with the three-phonon ones near Γ calculated on meshes two and four times as fine. For longer waves than were calculated, both are taken to fall as the square of the frequency. What the full solution of the Boltzmann equation adds to the relaxation times' result was taken from a mesh of 2,025 wavevectors, and the tunnelling between branches was added."], "known_error": "This method missed our pass mark against measurements at 300 K. For 11 impurities that give few free carriers, r²SCAN's added thermal resistivity is typically off by a factor of 1.6, either way, where the mark was 1.5. The worst three are off by 2.5 to 3, and the conductivity itself typically by 22%. Of 21 pairs of their samples that differ clearly, 15 are in the right order. A twelfth impurity gave no result. It's much worse for dopants that give free carriers. For five in Si, 3C-SiC and GaN, the measured added resistivity is typically four times r²SCAN's, and can be far more, probably because the carriers' own scattering is left out. So these values aren't those of a crystal with that many free carriers. The change in the force constants is cut off beyond the nearest atoms, in every method alike. Against r²SCAN's own forces for a frozen sound wave, on ten dopants, that put the bonds' part of the scattering off by about 10% in the middle of the acoustic band, and by a typical factor of 1.5 (2.7 at worst) at the lowest frequencies tested, either way. Against published calculations of 12 defects, r²SCAN's added resistivity is within 40% for nine. For three shallow dopants it's about two to four times smaller than theirs, which we haven't explained."}, "results": {"r²SCAN": {"mean_conductivity_at_300_K_without_free_carriers_W_per_m_K": {"pure": 339, "1e17 per cm³": 339, "1e18 per cm³": 334, "1e19 per cm³": 299, "1e20 per cm³": 190, "1e21 per cm³": 81.7}, "defects_per_cm3_that_lower_it_by": {"a tenth": 8.1e+18, "half": 1.5e+20}, "with_1e20_defects_per_cm3": {"fall_at_300_K_percent": 44, "added_thermal_resistivity_at_300_K_m_K_per_kW": 2.3, "conductivity_at_300_K_with_part_of_the_scattering_W_per_m_K": {"the change of mass alone": 282, "the change of the bonds alone": 221}, "other_conductivities_W_per_m_K": {"across c, at 300 K": {"pure": 347, "with_defects": 193}, "along c, at 300 K": {"pure": 324, "with_defects": 184}, "at 200 K": {"pure": 724, "with_defects": 308}, "at 400 K": {"pure": 219, "with_defects": 141}, "at 600 K": {"pure": 129, "with_defects": 94.5}, "with boundaries that limit free paths to 20 nm, at 300 K": {"pure": 36.8, "with_defects": 29.3}, "with boundaries that limit free paths to 100 nm, at 300 K": {"pure": 103, "with_defects": 63.0}, "with boundaries that limit free paths to 1000 nm, at 300 K": {"pure": 227, "with_defects": 116}}, "below_which_half_of_the_heat_is_carried_by_relaxation_times_at_300_K": {"frequency_THz": {"pure": 5.4}, "free_path_nm": {"pure": 280}}, "mean_scattering_rates_of_phonons_at_300_K_per_ns": {"2 THz": {"by_the_defects": 0.2, "by_their_mass_alone": 0.052, "by_their_bonds_alone": 0.12, "in_the_pure_crystal": 3.2}, "3 THz": {"by_the_defects": 1.5, "by_their_mass_alone": 0.28, "by_their_bonds_alone": 0.78, "in_the_pure_crystal": 7.0}, "4 THz": {"by_the_defects": 9.3, "by_their_mass_alone": 1.0, "by_their_bonds_alone": 3.5, "in_the_pure_crystal": 13}, "6 THz": {"by_the_defects": 150, "by_their_mass_alone": 8.2, "by_their_bonds_alone": 90, "in_the_pure_crystal": 32}, "8 THz": {"by_the_defects": 95, "by_their_mass_alone": 23, "by_their_bonds_alone": 89, "in_the_pure_crystal": 63}, "12 THz": {"by_the_defects": 78, "by_their_mass_alone": 14, "by_their_bonds_alone": 61, "in_the_pure_crystal": 150}}}, "lowest_resonance": {"frequency_THz": 5.3}, "the_guest's_neighbours": [{"to": "3 Al", "distance_Å": 2.2, "stretching_constant_eV_per_Å2": 9.8}, {"to": "1 Al", "distance_Å": 2.26, "stretching_constant_eV_per_Å2": 6.9}], "N's_neighbours_in_the_pure_crystal": [{"to": "3 Al", "distance_Å": 1.89, "stretching_constant_eV_per_Å2": 9.0}, {"to": "1 Al", "distance_Å": 1.9, "stretching_constant_eV_per_Å2": 8.2}], "principal_stiffnesses_against_moving_that_atom_alone_eV_per_Å2": {"S": [17.8, 19.3, 19.3], "N in the pure crystal": [21.3, 22.4, 22.4]}}, "HSE06": {"mean_conductivity_at_300_K_without_free_carriers_W_per_m_K": {"pure": 334, "1e17 per cm³": 334, "1e18 per cm³": 329, "1e19 per cm³": 295, "1e20 per cm³": 187, "1e21 per cm³": 80.1}, "defects_per_cm3_that_lower_it_by": {"a tenth": 8e+18, "half": 1.4e+20}, "with_1e20_defects_per_cm3": {"fall_at_300_K_percent": 44, "added_thermal_resistivity_at_300_K_m_K_per_kW": 2.4, "conductivity_at_300_K_with_part_of_the_scattering_W_per_m_K": {"the change of mass alone": 279, "the change of the bonds alone": 217}, "other_conductivities_W_per_m_K": {"across c, at 300 K": {"pure": 342, "with_defects": 190}, "along c, at 300 K": {"pure": 320, "with_defects": 181}, "at 200 K": {"pure": 712, "with_defects": 301}, "at 400 K": {"pure": 216, "with_defects": 138}, "at 600 K": {"pure": 127, "with_defects": 93.2}, "with boundaries that limit free paths to 20 nm, at 300 K": {"pure": 36.8, "with_defects": 29.2}, "with boundaries that limit free paths to 100 nm, at 300 K": {"pure": 102, "with_defects": 62.3}, "with boundaries that limit free paths to 1000 nm, at 300 K": {"pure": 224, "with_defects": 114}}, "below_which_half_of_the_heat_is_carried_by_relaxation_times_at_300_K": {"frequency_THz": {"pure": 5.3}, "free_path_nm": {"pure": 280}}, "mean_scattering_rates_of_phonons_at_300_K_per_ns": {"2 THz": {"by_the_defects": 0.21, "by_their_mass_alone": 0.053, "by_their_bonds_alone": 0.13, "in_the_pure_crystal": 3.3}, "3 THz": {"by_the_defects": 1.6, "by_their_mass_alone": 0.29, "by_their_bonds_alone": 0.84, "in_the_pure_crystal": 7.1}, "4 THz": {"by_the_defects": 10, "by_their_mass_alone": 1.0, "by_their_bonds_alone": 3.7, "in_the_pure_crystal": 14}, "6 THz": {"by_the_defects": 160, "by_their_mass_alone": 8.4, "by_their_bonds_alone": 94, "in_the_pure_crystal": 32}, "8 THz": {"by_the_defects": 97, "by_their_mass_alone": 22, "by_their_bonds_alone": 91, "in_the_pure_crystal": 65}, "12 THz": {"by_the_defects": 79, "by_their_mass_alone": 14, "by_their_bonds_alone": 61, "in_the_pure_crystal": 150}}}, "lowest_resonance": {"frequency_THz": 5.3}, "the_guest's_neighbours": [{"to": "3 Al", "distance_Å": 2.19, "stretching_constant_eV_per_Å2": 10.4}, {"to": "1 Al", "distance_Å": 2.25, "stretching_constant_eV_per_Å2": 7.1}], "N's_neighbours_in_the_pure_crystal": [{"to": "3 Al", "distance_Å": 1.89, "stretching_constant_eV_per_Å2": 8.8}, {"to": "1 Al", "distance_Å": 1.9, "stretching_constant_eV_per_Å2": 7.9}], "principal_stiffnesses_against_moving_that_atom_alone_eV_per_Å2": {"S": [17.7, 19.0, 19.0], "N in the pure crystal": [21.2, 22.4, 22.4]}}, "PBEsol": {"mean_conductivity_at_300_K_without_free_carriers_W_per_m_K": {"pure": 308, "1e17 per cm³": 308, "1e18 per cm³": 303, "1e19 per cm³": 270, "1e20 per cm³": 168, "1e21 per cm³": 69.8}, "defects_per_cm3_that_lower_it_by": {"a tenth": 7.7e+18, "half": 1.3e+20}, "with_1e20_defects_per_cm3": {"fall_at_300_K_percent": 45, "added_thermal_resistivity_at_300_K_m_K_per_kW": 2.7, "conductivity_at_300_K_with_part_of_the_scattering_W_per_m_K": {"the change of mass alone": 257, "the change of the bonds alone": 194}, "other_conductivities_W_per_m_K": {"across c, at 300 K": {"pure": 314, "with_defects": 170}, "along c, at 300 K": {"pure": 297, "with_defects": 165}, "at 200 K": {"pure": 644, "with_defects": 262}, "at 400 K": {"pure": 201, "with_defects": 126}, "at 600 K": {"pure": 118, "with_defects": 85.8}, "with boundaries that limit free paths to 20 nm, at 300 K": {"pure": 35.5, "with_defects": 28.1}, "with boundaries that limit free paths to 100 nm, at 300 K": {"pure": 97.6, "with_defects": 59.3}, "with boundaries that limit free paths to 1000 nm, at 300 K": {"pure": 211, "with_defects": 106}}, "below_which_half_of_the_heat_is_carried_by_relaxation_times_at_300_K": {"frequency_THz": {"pure": 5.2}, "free_path_nm": {"pure": 260}}, "mean_scattering_rates_of_phonons_at_300_K_per_ns": {"2 THz": {"by_the_defects": 0.27, "by_their_mass_alone": 0.062, "by_their_bonds_alone": 0.17, "in_the_pure_crystal": 3.7}, "3 THz": {"by_the_defects": 2.2, "by_their_mass_alone": 0.34, "by_their_bonds_alone": 1.1, "in_the_pure_crystal": 7.8}, "4 THz": {"by_the_defects": 19, "by_their_mass_alone": 1.2, "by_their_bonds_alone": 5.7, "in_the_pure_crystal": 15}, "6 THz": {"by_the_defects": 140, "by_their_mass_alone": 12, "by_their_bonds_alone": 95, "in_the_pure_crystal": 36}, "8 THz": {"by_the_defects": 99, "by_their_mass_alone": 18, "by_their_bonds_alone": 91, "in_the_pure_crystal": 70}, "12 THz": {"by_the_defects": 75, "by_their_mass_alone": 15, "by_their_bonds_alone": 54, "in_the_pure_crystal": 180}}}, "lowest_resonance": {"frequency_THz": 4.9}, "the_guest's_neighbours": [{"to": "3 Al", "distance_Å": 2.2, "stretching_constant_eV_per_Å2": 10.1}, {"to": "1 Al", "distance_Å": 2.26, "stretching_constant_eV_per_Å2": 6.9}], "N's_neighbours_in_the_pure_crystal": [{"to": "3 Al", "distance_Å": 1.89, "stretching_constant_eV_per_Å2": 8.8}, {"to": "1 Al", "distance_Å": 1.9, "stretching_constant_eV_per_Å2": 7.9}], "principal_stiffnesses_against_moving_that_atom_alone_eV_per_Å2": {"S": [16.5, 17.7, 17.7], "N in the pure crystal": [19.9, 21.1, 21.1]}}}, "agreement": "At 300 K, 1e20 of these defects per cm³ lower the mean conductivity by 44% in r²SCAN, 44% in HSE06 and 45% in PBEsol. So the methods agree closely on the added resistivity, whose largest value is 1.17 times the smallest. Beside that of the N that it replaces, the guest's mean stiffness is 15% lower in r²SCAN, 15% lower in HSE06 and 16% lower in PBEsol. In every method the change of the bonds alone scatters more than that of mass. The lowest resonance is at 5.3 THz in r²SCAN, 5.3 THz in HSE06 and 4.9 THz in PBEsol.", "structure": {"host": {"cell_in_Å": {"r²SCAN": {"a": 3.105, "c": 4.976}, "HSE06": {"a": 3.104, "c": 4.975}, "PBEsol": {"a": 3.113, "c": 4.982}}, "sites_in_r²SCAN": [["Al", "2b", 0.3333, 0.6667, 0.0017], ["N", "2b", 0.3333, 0.6667, 0.3833]], "starting_structure": "a measured one from the Crystallography Open Database"}, "the_guest's_place_in_r²SCAN_as_fractions_of_the_cell": [0.333, 0.667, 0.37], "nearby_atoms_in_r²SCAN_in_Å_from_the_guest_with_x_along_a_and_y_in_the_plane_of_a_and_b": [["S", 0.0, 0.0, 0.0], ["Al", 1.79, -1.03, 0.75], ["Al", 0.0, 2.07, 0.75], ["Al", -1.79, -1.03, 0.75], ["Al", 0.0, 0.0, -2.26], ["N", 1.59, -0.92, -2.49], ["N", 0.0, 1.84, -2.49], ["N", -1.59, -0.92, -2.49], ["Al", 0.0, 0.0, 3.15], ["N", -1.57, 2.73, 0.06], ["N", 1.58, -2.73, 0.06], ["N", 3.15, 0.0, 0.06], ["N", 1.57, 2.73, 0.06], ["N", -3.15, 0.0, 0.06], ["N", -1.58, -2.73, 0.06], ["N", 1.58, -0.91, 2.6], ["N", 0.0, 1.82, 2.6], ["N", -1.58, -0.91, 2.6]]}, "notes": {"on all the methods": ["These values are for this defect alone, spread at random, with no clusters or precipitates. The higher concentrations may be far more than the crystal can dissolve.", "A charged defect comes with free carriers or with other defects that balance its charge, and their own scattering is left out, as is any heat that carriers conduct. For a shallow dopant, the free carriers can scatter more than the dopant does.", "The charge's pull on the ions is included only within the supercell. In 16 tests in r²SCAN, carrying it on to 11 Å by Coulomb's law typically raised the added resistivity by about 10% (from −4 to +21%), so it's probably a little low here, unless other charges screen that pull. The rates at the lowest frequencies typically rose by half, and at most nearly threefold, while some others fell. In 56 more tests it moved the lowest resonance by over 10% in about a tenth, and at most by a factor of two.", "Spin–orbit coupling is left out.", "In r²SCAN, the added resistivity at 1e20 per cm³ changes by 1.7% without the finest mesh of wavevectors, by relaxation times, and by 0.49% if the second neighbours' own force constants come from the strain alone.", "The pure crystal's own force constants and scattering rates were calculated once beforehand, in 203 core-hours, which the runs below leave out.", "VASP prints its BRMIX warning once in a charged cell's first, rough run, since that starts from neutral atoms' density. That one is harmless."]}, "run_times": ["r²SCAN relaxation in VASP, 2 runs (72 to 192 atoms): 340 to 475 s each on 32 vCPUs (Intel Xeon).", "r²SCAN relaxation in VASP (72 atoms): 55 s on 16 vCPUs (AMD EPYC).", "r²SCAN force constants in VASP (72 atoms): 1,384 s on 16 vCPUs (AMD EPYC).", "the change in the force constants, and the supercell's stability, 4 runs: 1 to 2 s each on 4 vCPUs (AMD EPYC).", "r²SCAN force constants in VASP, 2 runs (192 atoms): 1,361 to 1,457 s each on 32 vCPUs (AMD EPYC, Intel Xeon).", "the T-matrix, and the Boltzmann equation in phono3py, 3 runs: 193 to 241 s each on 16 vCPUs (AMD EPYC, Intel Xeon).", "the scattering's phase shifts, for any resonances, 3 runs: 63 to 65 s each on 16 vCPUs (AMD EPYC).", "HSE06 relaxation in VASP (72 atoms): 176 s on 16 vCPUs (Intel Xeon).", "HSE06 force constants in VASP (72 atoms): 1,242 s on 16 vCPUs (Intel Xeon).", "PBEsol relaxation in VASP (72 atoms): 71 s on 16 vCPUs (AMD EPYC).", "PBEsol force constants in VASP (72 atoms): 296 s on 16 vCPUs (Intel Xeon)."]}